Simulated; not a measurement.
{"material": "Ta(110) on Ta₂B(101) (CuAl₂ structure)", "family": "metal films on borides", "design": {"metal": "Ta(110)", "substrate": "Ta2B(101)"}, "interface": "Ta(110) on Ta₂B(101) (CuAl₂ structure)", "metal_structure": "bcc", "model": "A clean film on a clean face, at 0 K. It is strained to a common cell with at least six of its atoms to a layer, and never to a smaller one or a multiple of that, even where the two lattices match, so it usually meets the face at many different sites. The work of adhesion is the work to part them, or twice the metal's surface energy if that is less. The contact angle follows from it by the Young–Dupré equation.", "method": "r²SCAN+rVV10 with PAW at 450 eV, in the DFT code. The learned potential PET-MAD searched for the face's reconstruction and the film's placing, and DFT relaxed the lowest that it found, with the ceramic's lower half held and the film's outer layers rigid. There is no dipole correction. Each material's crystal and surface energy, and an insulator's band edges, were calculated once beforehand, and aren't among this design's timed runs.", "check_against_measurements": {"summary": "The work of adhesion was compared with published wetting, mostly read at second hand (Samsonov 1973, Passerone 2006 and 2007, and others). Nearly all is of liquid drops, whose works were divided by 0.78, the median ratio of the liquids' measured tensions to the calculated surface energies. On 18 pairs, changes were 1.21 J/m² off, against 1.36 for predicting none. All 18 were calculated to wet fully, though 13 were measured at over 90°, perhaps on oxidised faces. Each value is then twice the metal's surface energy, whatever the substrate. With one disputed pair, Cu on TiB₂, the method is no better than predicting no change. The height is unchecked. Those pairs are all on TiB₂, ZrB₂ and HfB₂, so the other borides are unchecked, as are films of Sb, Bi and compounds.", "properties": {"work of adhesion": {"bar": "missed, with an error in a change of 1.21 J/m² where at most 0.45 was allowed, and 55% of signs right where 80% were needed", "least_change_taken_as_resolved": "1.3 J/m²"}}}, "known_limit": "The work to part is the strained film's, while the metal's surface energy is the unstrained one. The contact angle, the cap on the work of adhesion and any interface energy therefore mix the two, and may be biased where the strain changes the film's area by over 5%, as it does in this cell. The size of that bias wasn't calculated.", "work_of_adhesion_J_per_m2": 4.61, "work_to_part_J_per_m2": 4.61, "work_to_part_before_sides_relax_J_per_m2": 5.45, "work_to_part_by_PET_MAD_J_per_m2": 4.28, "given_back_as_sides_relax_J_per_m2": {"film": 0.65, "ceramic": 0.18}, "contact_angle_degrees": 52, "metal_surface_energy_J_per_m2": 2.86, "ceramic_surface_energy_mean_of_both_faces_J_per_m2": 3.65, "first_layer_above_highest_ceramic_atom_angstrom": 2.08, "first_layer_to_nearest_ceramic_atom": {"Ta–Ta": {"least_angstrom": 2.64, "mean_angstrom": 2.82, "film_atoms": 6, "film_atoms_near_the_least": 5, "near_means_within_angstrom": 0.35}, "Ta–B": {"least_angstrom": 2.38, "mean_angstrom": 3.27, "film_atoms": 6, "film_atoms_near_the_least": 2, "near_means_within_angstrom": 0.35}}, "in_the_top_angstrom_of_a_cell_of_the_bare_face": "2 Ta and 1 B", "area_angstrom2": 43.6, "film_principal_strains": [0.0118, -0.0655], "angle_as_laid_between_film_shortest_in_plane_bond_and_face_shortest_repeat_degrees": 16.5, "k_mesh": [5, 4, 1], "crystals": ["Ta₂B is indexed in I4/mcm, with a = 5.775 Å, c = 4.853 Å, as DFT relaxed it. It started from the Crystallography Open Database's entry 1511330, which PET-MAD relaxed first."], "structure_relaxed_by_PET_MAD": {"cell_angstrom": [[3.511, 4.586, 0.0], [-5.989, 4.586, 0.0], [0.0, 0.0, 30.189]], "elements": ["Ta", "Ta", "B", "B", "Ta", "Ta", "Ta", "Ta", "B", "B", "Ta", "Ta", "Ta", "Ta", "B", "B", "Ta", "Ta", "Ta", "Ta", "B", "B", "Ta", "Ta", "Ta", "Ta", "B", "B", "Ta", "Ta", "Ta", "Ta", "B", "B", "Ta", "Ta", "Ta", "Ta", "Ta", "Ta", "Ta", "Ta", "Ta", "Ta", "Ta", "Ta", "Ta", "Ta", "Ta", "Ta", "Ta", "Ta", "Ta", "Ta", "Ta", "Ta", "Ta", "Ta", "Ta", "Ta"], "positions_angstrom": [[2.738, 3.954, 5.5], [-2.012, 3.954, 5.5], [0.295, 3.438, 5.976], [-4.455, 3.438, 5.976], [-4.429, 5.758, 6.018], [0.321, 5.758, 6.018], [-2.055, 6.34, 7.234], [-0.816, 1.755, 7.234], [-0.68, 4.171, 7.446], [-5.43, 4.171, 7.446], [1.626, 3.683, 7.908], [-3.124, 3.683, 7.908], [-4.492, 5.802, 9.08], [0.258, 5.802, 9.08], [-2.155, 5.293, 9.565], [-0.916, 0.708, 9.565], [-2.101, 7.669, 9.727], [-0.862, 3.084, 9.727], [1.486, 3.627, 11.021], [-3.271, 3.635, 11.012], [-3.177, 6.032, 11.106], [1.577, 6.026, 11.098], [0.37, 0.968, 11.643], [-0.858, 5.565, 11.624], [-2.267, 7.676, 12.816], [-1.01, 3.102, 12.767], [1.275, 2.6, 13.376], [0.06, 7.212, 13.299], [-3.382, 5.043, 13.451], [1.457, 5.041, 13.458], [0.211, 1.011, 15.043], [-0.98, 5.603, 14.699], [0.296, 3.413, 14.686], [-0.938, 7.932, 14.75], [-3.358, 7.311, 15.35], [-2.107, 2.901, 15.239], [-1.488, 2.067, 17.726], [0.301, 4.274, 16.892], [-2.291, 5.157, 17.342], [-4.796, 6.069, 17.704], [-4.189, 2.912, 17.201], [-3.141, 8.463, 17.784], [-0.952, 0.687, 20.077], [0.738, 2.998, 19.957], [-1.856, 3.719, 19.903], [-4.406, 4.392, 19.936], [-0.07, 5.955, 19.792], [-2.659, 6.695, 19.92], [-1.413, 2.161, 22.359], [0.343, 4.454, 22.359], [-2.239, 5.218, 22.359], [-4.82, 5.982, 22.359], [-3.994, 2.925, 22.359], [-3.065, 8.275, 22.359], [-1.0, 0.632, 24.689], [0.756, 2.925, 24.689], [-1.826, 3.689, 24.689], [-4.407, 4.454, 24.689], [-0.07, 5.982, 24.689], [-2.652, 6.746, 24.689]]}, "structure_relaxed_by_DFT": {"cell_angstrom": [[3.511, 4.586, 0.0], [-5.989, 4.586, 0.0], [0.0, 0.0, 30.189]], "elements": ["Ta", "Ta", "B", "B", "Ta", "Ta", "Ta", "Ta", "B", "B", "Ta", "Ta", "Ta", "Ta", "B", "B", "Ta", "Ta", "Ta", "Ta", "B", "B", "Ta", "Ta", "Ta", "Ta", "B", "B", "Ta", "Ta", "Ta", "Ta", "B", "B", "Ta", "Ta", "Ta", "Ta", "Ta", "Ta", "Ta", "Ta", "Ta", "Ta", "Ta", "Ta", "Ta", "Ta", "Ta", "Ta", "Ta", "Ta", "Ta", "Ta", "Ta", "Ta", "Ta", "Ta", "Ta", "Ta"], "positions_angstrom": [[2.738, 3.954, 5.5], [-2.012, 3.954, 5.5], [0.295, 3.438, 5.976], [-4.455, 3.438, 5.976], [-4.429, 5.758, 6.018], [0.321, 5.758, 6.018], [-2.055, 6.34, 7.234], [-0.816, 1.755, 7.234], [-0.68, 4.171, 7.446], [-5.43, 4.171, 7.446], [1.626, 3.683, 7.908], [-3.124, 3.683, 7.908], [-4.492, 5.802, 9.08], [0.258, 5.802, 9.08], [-2.155, 5.293, 9.565], [-0.916, 0.708, 9.565], [-2.101, 7.669, 9.727], [-0.862, 3.084, 9.727], [1.483, 3.649, 11.005], [-3.268, 3.65, 10.992], [-3.202, 6.056, 11.13], [1.545, 6.054, 11.128], [0.356, 0.963, 11.614], [-0.878, 5.559, 11.608], [-2.235, 7.686, 12.798], [-0.981, 3.089, 12.754], [1.285, 2.587, 13.32], [0.073, 7.186, 13.239], [-3.354, 5.02, 13.449], [1.476, 5.013, 13.451], [0.25, 0.996, 14.958], [-0.961, 5.591, 14.648], [0.296, 3.408, 14.674], [-0.949, 7.915, 14.738], [-3.326, 7.294, 15.288], [-2.106, 2.891, 15.198], [-1.541, 2.031, 17.627], [0.251, 4.255, 16.896], [-2.371, 5.135, 17.258], [-4.839, 6.147, 17.608], [-4.213, 2.814, 17.152], [-3.116, 8.486, 17.684], [-1.018, 0.657, 19.983], [0.69, 2.973, 19.896], [-1.905, 3.691, 19.826], [-4.442, 4.402, 19.852], [-0.136, 5.93, 19.708], [-2.688, 6.695, 19.86], [-1.444, 2.148, 22.258], [0.312, 4.44, 22.258], [-2.27, 5.205, 22.258], [-4.851, 5.969, 22.258], [-4.025, 2.912, 22.258], [-3.096, 8.262, 22.258], [-1.03, 0.619, 24.588], [0.725, 2.912, 24.588], [-1.857, 3.676, 24.588], [-4.438, 4.44, 24.588], [-0.101, 5.969, 24.588], [-2.683, 6.733, 24.588]]}, "run_times": ["search of a film's placings with PET-MAD (60 atoms): 52 s on 16 vCPUs (AMD EPYC).", "r²SCAN+rVV10 relaxation of a slab, 5 runs (24 to 60 atoms): 51 to 208 s each on 16 vCPUs (AMD EPYC)."]}